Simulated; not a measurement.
{"fragment": "SiH3SiH2SiH2", "formula": "Si3H7", "face": "CoSi₂(110)", "about": "Part of a network of reactions for the thermal atomic layer deposition of CoSi2 on itself. The slab was cut from the crystal at rev-vdW-DF2's lattice (a = 5.349 Å), and is 7.6 Å thick, with its lowest 60% of atoms held and Co and Si outermost. In rev-vdW-DF2 its surface energy is 16% above that of the lowest face that was tried, (111), at chemical potentials midway between those of the film's equilibria with its two neighbouring solids. In rev-vdW-DF2's tests of this slab with Cl, CO and an adatom, a finer k-mesh than the energies' moved an energy of adsorption by up to 0.03 eV (1.8%), a wider cell (where the site was the same) by 0.02 eV (1.3%), and more held layers by 0.03 eV (1.8%), where the percentages are of those energies' mean size.", "method": "Plane-wave PAW DFT. rev-vdW-DF2 made the structures and vibrations, from starts that learned potentials proposed, and r²SCAN+rVV10, optB88-vdW and RPBE are single points on those structures. optB88-vdW is close kin to rev-vdW-DF2, so their agreement shows little, and RPBE has no dispersion, so it binds large fragments too weakly. A star marks what is adsorbed. Each fragment is alone in its cell on a clean face, where a film that grows is crowded and rough. Energies are electronic, with no zero-point energy unless they say so. The slab is Co30Si60, with its lowest 54 atoms held, in a cell of 1.21 nm² by 25 Å, with a dipole correction. Its k-mesh is 2×2 shifted for structures and 3×3 shifted for energies, which are extrapolated from a Gaussian smearing of 0.2 eV. Each energy had a search for lower electronic states. rev-vdW-DF2's also tested for a magnet, and the other methods have spin only where it found one. Free molecules and solids were relaxed in rev-vdW-DF2 too, in cells and meshes of their own, and each method has one cutoff for them and the slab. Atoms count as bonded within 1.22 times the sum of their covalent radii plus 0.1 Å, and hollows of different stacking aren't told apart. Wavenumbers are with the slab held still, so by the reduced mass the stretch of a bond to one of its atoms is too low, by up to about half where that atom is much the lighter.", "search": "The learned potential PET-MAD relaxed 112 starts, which were made by docking it at random sites. It then tried 64 changes to the lowest. Another learned potential relaxed 144 more starts. DFT relaxed 4 of the proposed structures.", "known_errors": ["Against 9 binding energies of H, O and small molecules on Ru, Rh and Ir, derived from measurements, the mean absolute error was 0.33 eV (29% of the mean size) in rev-vdW-DF2, 0.49 (43%) in r²SCAN+rVV10, 0.33 (29%) in optB88-vdW and 0.29 (25%) in RPBE. In rev-vdW-DF2, all of them were too strong. RPBE's error is mostly that of NH₃ and two alkanes, which it binds too weakly or not at all. In rev-vdW-DF2, 7 differences between them of over 0.2 eV (0.61 on average) were 25% off, and 100% had the right sign. So rev-vdW-DF2 missed our pass mark (0.2 eV and 25%, with differences under 50% off and 85% right in sign). Trends between faces are barely tested. No measured case had a halogen, a precursor or a large ligand, or was on Mo or a compound.", "A random 75 early fragments were searched again, about three times as hard and from another seed. In rev-vdW-DF2 that found a state over 0.1 eV lower (3% of a mean formation energy) in 6 of them, by at most 0.8 eV. The larger ones among them had had about 50 to 65 starts on PET-MAD, where later ones have 112."], "first_starts_that_became_something_else_on_PET-MAD": {"SiH2SiH2SiH2* + H*": 33, "SiH3SiHSiH2* + H*": 21, "SiH3* + SiHSiH* + 2 H*": 13, "SiH2SiHSiH2* + 2 H*": 6, "others": 18}, "formation_energy_eV": {"reaction": "3 SiH4(g) → SiH3SiH2SiH2* + 2.5 H2(g)", "rev-vdW-DF2": -2.0, "r²SCAN+rVV10": -2.42, "optB88-vdW": -1.64, "RPBE": -0.77, "range": "1.65 eV, 97% of their mean size (0.78 eV without RPBE)", "signs": "agree"}, "in_rev-vdW-DF2": {"bonded": "Si to 1 Co and 1 Si (×3); H to 1 Co (×3)", "bonds_to_the_slab_Å": {"Si1–Si(s)": [2.34], "Si1–Co(s)": [2.46], "H3–Co(s)": [1.71], "Si4–Co(s)": [2.35], "Si4–Si(s)": [2.68], "H5–Co(s)": [1.53], "Si7–Co(s)": [2.37], "Si7–Si(s)": [2.85], "H8–Co(s)": [1.53]}, "own_bonds_Å": {"Si1–H2": 1.5, "Si1–H3": 1.63, "Si1–Si4": 2.42, "Si4–H6": 1.51, "Si4–Si7": 2.47, "Si7–H8": 1.89, "Si7–H9": 1.51, "Si7–H10": 1.51}, "bader_charge_e": -0.02, "bader_charges_e": {"Si1": 1.06, "Si4": 0.92, "Si7": 1.51}, "work_function_eV": {"clean": 5.09, "with_it": 4.98}, "d_band_centre_of_the_bonded_atoms_when_clean_eV": -1.17, "largest_move_of_a_slab_atom_Å": 0.21, "wavenumbers_cm-1": "106 131 138 172 191 211 251 293 332 344 355 363 401 407 513 559 570 654 684 695 744 885 993 1458 1794 1822 2042 2047 2061 2118", "poses_and_their_eV_above_it_on_the_structures_mesh": [["Si to 1 Co and 1 Si (×3); H to 1 Co (×3)", 0.0], ["Si to 1 Co and 1 Si (×2); H to 1 Si", 0.46], ["Si to 1 Co and 1 Si; Si to 2 Co and 2 Si; H to 1 Co", 0.48]], "structure_Å": "Si1 0.00 0.00 1.99; H2 -0.71 -1.17 2.59; H3 1.61 -0.29 1.88; Si4 -0.84 2.27 2.00; H5 0.91 3.06 1.54; H6 -0.66 3.05 3.27; Si7 -3.24 1.71 2.09; H8 -5.02 1.22 1.66; H9 -3.17 0.51 3.01; H10 -3.75 2.83 2.96; Co(s) 1.60 -0.48 0.19; Si(s) -0.28 0.82 -0.18; Co(s) 0.35 3.02 0.12; Co(s) -4.60 1.32 0.19; Si(s) -2.76 -0.10 -0.06"}, "doubts": ["Some of these results are doubtful; see the notes after them."], "notes_on_the_results": {"doubts": ["It is 0.46 eV higher in rev-vdW-DF2 in the lowest pose found with no bond past the usual limit.", "In DFT 1 of its 4 starts didn't stay whole, and the lowest of those became SiH3SiHSiH2* + H*, so this minimum may be a high and short-lived one, whose energy is no guide to how strongly the face binds it."]}, "run_times": ["a search for a fragment's poses with the learned potential PET-MAD (100 atoms): 1,630 s on 16 vCPUs (Intel Xeon).", "relaxations with a learned potential, and not DFT (100 atoms): 27 s on one shared H100.", "rev-vdW-DF2 relaxation of a slab, 5 runs (90 to 100 atoms): 25 to 185 s each on 16 vCPUs (AMD EPYC, Intel Xeon).", "rev-vdW-DF2 single point on a slab, with a search for lower electronic states, 3 runs (90 to 100 atoms): 59 to 507 s each on 16 vCPUs (AMD EPYC, Intel Xeon).", "r²SCAN+rVV10 single point on a slab, with a search for lower electronic states, 2 runs (90 to 100 atoms): 132 to 514 s each on 16 vCPUs (AMD EPYC, Intel Xeon).", "optB88-vdW single point on a slab, with a search for lower electronic states, 2 runs (90 to 100 atoms): 98 to 154 s each on 16 vCPUs (Intel Xeon).", "RPBE single point on a slab, with a search for lower electronic states, 2 runs (90 to 100 atoms): 38 to 51 s each on 16 vCPUs (AMD EPYC, Intel Xeon).", "rev-vdW-DF2 force constants of an adsorbate by finite differences in the DFT code, 2 runs (100 atoms): 328 to 478 s each on 16 vCPUs (AMD EPYC, Intel Xeon)."]}